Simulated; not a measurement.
{"formula": "ZrNiIrSn", "space_group": "F-43m", "property": "optical response and colour of a metal", "method": {"name": "r²SCAN", "program": "dft", "known_error": "In our tests on 21 metals, its reflectance near 633 nm missed the measured one by 4 percentage points in the median, but by 19 to 28 in copper, TiN and AuAl₂, and in an earlier test by 38 in VN."}, "notes": ["The spectrum is that of independent particles, without local fields or spin–orbit coupling. The free electrons' damping isn't calculated, but taken as 0.1 eV. The transitions between bands are smeared by 0.1 eV, and their lifetimes, which would smooth peaks and dips, are left out.", "A reflectance is a flat surface's at normal incidence, and the colour is that of its mirror reflection in daylight. They and ε are means over polarisations. The film is free-standing and has that mean ε, and the sunlight is AM1.5G. The sphere is far smaller than the wavelength, and a value for a range is a mean over photon energy. The dip is the lowest clear local minimum from 390 to 750 nm, and its place is only rough.", "The lowest plasmon is taken as the first energy at which ε₁ rises through zero with an ε₂ under 2, or under 5 if that zero is sharp. The strongest peak of energy loss can lie far higher. Over 8 eV ε₁ often grazes zero, so the plasmon can be many eV wide, and another zero could have counted. Its energy hasn't been tested against measurement."], "values": {"unscreened_plasma_energy_of_free_electrons_eV": 3.8, "lowest_plasmon_eV": 15.65, "interband_onset_eV": null, "reflectance_percent": {"450 nm": 44, "550 nm": 44, "633 nm": 50, "650 nm": 48}, "permittivity_at_633_nm": {"ε1": 13, "ε2": 21}, "dip_in_reflectance": {"wavelength_nm": 480, "reflectance_percent": 40}, "interband_ε2": {"0.5 eV": 37, "0.75 eV": 9.7, "1 eV": 13, "1.25 eV": 23, "1.5 eV": 11, "2 eV": 22, "3 eV": 16, "5 eV": 15}, "colour_CIELAB": {"L*": 73, "a*": 3, "b*": 3, "C*": 4}, "sunlight_absorbed_by_an_opaque_piece_percent": 52, "daylight_through_a_10_nm_film_percent": 26, "absorption_of_a_small_sphere_in_water_um2_per_um3": {"400 to 700 nm": 9.9, "700 to 1350 nm": 5.7}, "mean_interband_ε2_from_800_to_2500_nm": 17}, "structure": {"cell": {"a": 6.422}, "sites": [["Zr", "4a", 0, 0, 0], ["Ni", "4c", 0.25, 0.25, 0.25], ["Ir", "4d", 0.75, 0.75, 0.75], ["Sn", "4b", 0.5, 0.5, 0.5]], "relaxed_in": "r²SCAN", "starting_structure": "a calculated one from the Alexandria database"}, "ground_state": {"method": "r²SCAN", "program": "dft", "energy_above_hull_meV_per_atom": 135, "magnetic_order": "none"}, "notes_on_the_results": {"notes": ["The mean ε₁ first rises through zero at 0.86 eV, but with an ε₂ of 12 that is too damped to count as a plasmon. The lowest zero that is sharp, or has little loss, is the plasmon at 15.65 eV.", "Up to 8 eV, the mean ε₂ of the transitions between bands has local peaks of 25 at 1.2 eV, 22 at 2.0 eV, 21 at 3.8 eV and 10 at 6.7 eV. It is already over 1 at 0.3 eV, the lowest energy that is looked at, so no onset is given. A clear window, in which it stays under 1 just above the plasmon, is looked for only where the plasmon lies under 5 eV.", "Between 0.5 and 5 eV, a small sphere of it in water absorbs with its most prominent peak at 0.84 eV, where its cross-section for each volume is 7.8 μm² per μm³ and ε is −2.2 + 11i. By 5 eV that cross-section has risen further, to 36. The sphere's plasmon needs ε₁ near −3.5 and a small ε₂."]}, "run_times": {"this_property": ["r²SCAN single point with independent-particle optics (4 atoms, 1,024 k-points, 67 bands, k·p interpolation between the k-points): 49 s on 4 vCPUs (Intel Xeon)."]}}